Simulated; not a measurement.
{"formula": "SrNi3Pd4O12", "space_group": "Im-3", "property": "electric field gradients and quadrupole couplings", "method": {"name": "r²SCAN+U (U = 2.4 eV on Ni)", "program": "our DFT code", "known_error": "In our tests on 74 crystals, none a known magnet or with a U, 83 quadrupole couplings lay typically 10% from the measured ones, but small ones can be far off, and in four salts with nearly degenerate d orbitals Fe's Mössbauer splittings were mostly 1.6 to 3 times too large."}, "notes": ["The gradients are for atoms at rest. Vzz is the tensor's principal value of largest size. A coupling is the size of eQVzz/h, for the isotope's tabulated quadrupole moment Q (Stone, IAEA, INDC(NDS)-0833, 2021).", "The gradient at Ni is less sure than the known error says. In our repeats of gradients over 0.3 × 10²¹ V/m² that passed our other checks, our DFT code's and VASP's sizes differed by over a quarter at 17 of 48 sites of Ni and 12 of 44 of Ir, against 4% of all others.", "The gradients are those of the magnetic state, whose order, uneven filling of the orbitals or slight distortion can give a site a gradient or an asymmetry that the structure's symmetry forbids. Where it makes a site's atoms differ, the largest is given. An NQR line leaves out the hyperfine field of that order, which would split it.", "The remaining notes are on the crystal's structure and ground state.", "r²SCAN+U can choose the wrong magnetic order, or give one to a crystal that really has none."], "caution": "Some of these results are doubtful; see the notes after them.", "structure": {"cell": {"a": 7.52}, "sites": [["Sr", "2a", 0, 0, 0], ["Ni", "6b", 0, 0.5, 0.5], ["Pd", "8c", 0.25, 0.25, 0.25], ["O", "24g", 0, 0.1783, 0.3123]], "relaxed_in": "r²SCAN+U (U = 2.4 eV on Ni)", "starting_structure": "a calculated one from the Open Quantum Materials Database"}, "values": {"sites": {"Sr": {"Vzz_1e21_V_per_m2": 0.0}, "Ni": {"Vzz_1e21_V_per_m2": 20.3, "asymmetry": 0.09, "isotope": "61Ni", "quadrupole_coupling_size_MHz": 79.5, "highest_NQR_line_MHz": 39.8}, "Pd": {"Vzz_1e21_V_per_m2": null}, "O": {"Vzz_1e21_V_per_m2": -14.9, "asymmetry": 0.81, "Vzz_axis": "along ⟨110⟩", "isotope": "17O", "quadrupole_coupling_size_MHz": 9.25, "highest_NQR_line_MHz": 2.53}}}, "ground_state": {"method": "r²SCAN+U", "program": "our DFT code", "energy_above_hull_meV_per_atom": 96, "magnetic_order": "ferromagnetic", "kind_of_order_is_decided_in_this_method": false}, "notes_on_the_results": {"notes": ["In 10²¹ V/m², Vzz comes out as −3.83 (asymmetry 0.00) at Pd. That isn't given as a value, since it's what is left of large parts that cancel, on which our codes have disagreed.", "By Löwdin's projections, O's p orbital along the axis of Vzz holds 1.89 electrons, and the two across it 1.54 each on average. These counts move charge from anions to cations, so they compare only between sites with like neighbours, and to about 0.03 electron. In our tests such counts followed large changes of a gradient, but not always those of about 10%.", "At Ni, a coarser mesh of k-points may change the gradient by up to a quarter, or by 0.04 × 10²¹ V/m² where it is small.", "Where the asymmetry is near 1, Vzz's sign and axis say little.", "The remaining notes are on the crystal's structure and ground state.", "The magnetic order is undecided, since the lowest states are too close to rank with confidence.", "The electrons with a U may settle in several states, and this is the lowest that a search found in this cell.", "The crystal comes out as a metal with its U, which suits insulators: a U favours moments, and an order of charges or orbitals that would open a gap can be missed."]}, "run_times": {"this_property": ["Our DFT code, r²SCAN+U single point with electric field gradients, 2 runs (20 atoms, spin-polarised): 31 s (8×8×8 k-mesh) and 40 s (864 k-points) on 16 vCPUs (AMD EPYC).", "Our DFT code, r²SCAN+U single point (20 atoms, 8×8×8 k-mesh, spin-polarised): 31 s on 16 vCPUs (AMD EPYC).", "Together these used 27 vCPU-minutes."]}}